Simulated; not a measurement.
{"formula": "Hf3SiO8", "space_group": "I-42m", "property": "vacancy", "of": {"defect": "Hf vacancy", "site": ["Hf", "4d", 0, 0.5, 0.25], "charge": 0}, "method": {"name": "r²SCAN supercell, relaxed in a fixed cell", "program": "dft", "known_error": "In 25 pure metals the vacancy's energy was 0.3 eV from the measured one on average and up to 1.1 eV off, and five vacancies other than O's in compounds with a gap were 0.2 to 1.1 eV too low; no alloy or metallic compound was checked, and of magnetic compounds only two oxides, whose O vacancies were 0.3 and 0.9 eV too high."}, "notes": ["Those differ slightly, which adds to the error of any difference between the runs, and can by itself fail a check.", "It is in a supercell of 108 atoms that repeats every 10.4 Å.", "In the compound the chemical potential of Hf is at most its element's, and wherever it is lower, the vacancy costs less by as much.", "Only the neutral defect was calculated, though in a crystal with a gap a charged one may cost less.", "An element's sites are numbered in the order in which the structure lists them.", "The values leave out spin–orbit coupling.", "The remaining notes are on the crystal's structure and ground state.", "The gap in r²SCAN is typically 20 to 30% too narrow, by our tests."], "caution": "Some of these results are doubtful; see the notes after them.", "structure": {"cell": {"a": 4.934, "c": 10.405}, "sites": [["Hf", "2a", 0, 0, 0], ["Hf", "4d", 0, 0.5, 0.25], ["Si", "2b", 0, 0, 0.5], ["O", "8i", 0.19, 0.19, 0.1614], ["O", "8i", 0.2026, 0.2026, 0.4162]], "relaxed_in": "r²SCAN", "starting_structure": "an ordered model of a disordered alloy, made by putting other elements into a structure from the Materials Project or the Crystallography Open Database and relaxing it with the learned potential PET-OMat"}, "values": {"formation_energy_with_its_atom_put_in_its_element_eV": 16.23, "the_same_with_no_atom_moved_eV": 18.29, "element_as": "hcp Hf (space group P6_3/mmc)", "change_of_net_moment_muB": 2.0}, "ground_state": {"method": "r²SCAN", "program": "dft", "energy_above_hull_meV_per_atom": 58, "magnetic_order": "none"}, "notes_on_the_results": {"notes": ["Of the sites that DFT relaxed, the cheapest is Hf2.", "Relaxing moves the nearest atoms: 4 O by between 1.48 Å inwards and 0.07 Å outwards. The distances that shorten by 0.4 Å or more, to under 3.6 Å, are 1 O–O from 3.14 to 1.23 Å, 1 Hf–O from 4.38 to 3.19 Å, 1 Hf–O from 4.13 to 3.34 Å, 1 O–O from 3.59 to 2.37 Å, 1 O–O from 3.14 to 2.49 Å, 1 O–Si from 5.41 to 3.56 Å and 2 more, which may include new bonds.", "The crystal's gap in r²SCAN is 5.15 eV, and the vacancy leaves 2.0 empty states in it, about 1.5 eV above the valence band, and 2.0 empty states in it, about 4.7 eV above the valence band. Its filled levels lie up to about 0.2 eV above the valence band.", "Many real oxides, nitrides and halides trap a hole on one or two anions beside a cation's vacancy, and a functional without exact exchange tends to spread it. So such a vacancy's empty levels may lie much deeper in the gap, and nothing here shows that it is a shallow acceptor.", "A learned potential (PET-OMat) gave DFT its first guesses. It also pushed the atoms around this vacancy to look for other minima, and the lowest that it reached in that way led DFT to the form that counts. Such a search can miss a still lower one. Six further starting structures for DFT, on one of the sites, had a new bond or two between the vacancy's anions. Those gave no clearly lower form. Also relaxed: Hf2 from a starting structure with bonded anions, 0.63 eV higher (its largest move is O's 1.83 Å, its shortest new contact is O–O at 1.43 Å and its highest filled level lies about 1.1 eV above the valence band); Hf2 from its first guess, 0.73 eV higher (its largest move is O's 0.27 Å); Hf2 from a starting structure with bonded anions, 1.11 eV higher (its largest move is O's 0.79 Å and its shortest new contact is O–O at 1.33 Å); Hf1 from a pushed guess, 1.13 eV higher; Hf2 from a starting structure with bonded anions, 1.20 eV higher; Hf1 from the undistorted crystal, 2.59 eV higher; Hf2 from a starting structure with bonded anions, 2.91 eV higher; Hf2 from a starting structure with bonded anions, 3.06 eV higher."]}, "run_times": {"this_property": ["The learned potential PET-OMat, relaxations of a supercell with a vacancy (107 atoms, 2 defect positions): 2.8 min on 16 vCPUs (AMD EPYC).", "r²SCAN relaxation in a fixed cell, 18 runs (4 k-points): from 44 s (107 atoms, 5 steps) to 4.7 min (107 atoms, 29 steps) on 16 vCPUs (AMD EPYC), summing to 39 min.", "r²SCAN single point, 28 runs (107 atoms, spin-polarised): from 44 s (4 k-points) to 4.8 min (3×3×3 k-mesh) on 16 vCPUs, summing to 33 min.", "r²SCAN single point, 2 runs (12 atoms): 6 s (36 k-points) and 12 s (243 k-points) on 4 vCPUs (AMD EPYC).", "r²SCAN single point, 2 runs (107 atoms, 4 k-points, spin-polarised): 3.5 min each on 16 vCPUs (AMD EPYC).", "Together these used 22 vCPU-hours.", "Its runs, timed or not, include those on the perfect crystal, but not any shared ones behind its element's energy."]}}